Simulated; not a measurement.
{"formula": "GdCrF6", "space_group": "R-3", "property": "band gap", "method": {"name": "HSE06, without phonons or spin–orbit coupling", "program": "dft", "known_error": "In our tests on 44 magnetic insulators of 3d metals, HSE06 missed the measured gap, mostly an edge of absorption, by 0.7 eV on average, and was usually too wide."}, "notes": ["Excitations within a partly filled d shell can absorb light far below this gap.", "HSE06 with spin–orbit coupling isn't set up here for magnets.", "Coordinates of k are in the reciprocal axes of the conventional cell.", "The remaining notes are on the crystal's structure and ground state.", "r²SCAN+U can choose the wrong magnetic order, or give one to a crystal that really has none."], "caution": "The crystal's structure or ground state is in some doubt; see the notes after the results.", "structure": {"cell": {"a": 5.403, "c": 14.439}, "sites": [["Gd", "3a", 0, 0, 0], ["Cr", "3b", 0, 0, 0.5], ["F", "18f", 0.0298, 0.3988, 0.2437]], "relaxed_in": "r²SCAN+U (U = 1 eV on Cr)", "starting_structure": "a calculated one, made by putting other elements into a structure from the Materials Project or the Crystallography Open Database and relaxing it with the learned potential PET-OMat"}, "values": {"band_gap_eV": 5.86, "gap_type": "direct", "valence_top_at": "zone-boundary point k = (0, 0.5, 1)", "conduction_bottom_at": "zone-boundary point k = (0, 0.5, 1)", "least_direct_gap_eV": 5.86, "band_gap_with_spin_orbit_eV": null, "sizes_of_the_largest_moments_within_atomic_spheres_μB": {"Gd": 6.85, "Cr": 2.43}}, "ground_state": {"method": "r²SCAN+U", "program": "dft", "energy_above_hull_meV_per_atom": 60, "band_gap_eV": 4.1, "magnetic_order": "ferrimagnetic"}, "notes_on_the_results": {"notes": ["Both edges belong to the minority spin.", "The remaining notes are on the crystal's structure and ground state.", "The crystal's relaxation moved far from the starting structure."]}, "run_times": {"this_property": ["HSE06 single point with band energies (8 atoms, 50 k-points, bands at 2 k-points, spin-polarised): 14 s on 16 vCPUs (AMD EPYC)."]}}